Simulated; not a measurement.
{"title": "A matched pair for the selective deposition of Ru: Ru(C₆H₆)(chd), with no inhibitor, on Ru(0001) and on HfO₂", "precursor": "Ru(C₆H₆)(chd) [(benzene)(1,3-cyclohexadiene)ruthenium]", "co-reactant": "H₂ [hydrogen]", "series": ["Selective deposition: each precursor, with no inhibitor, on two surfaces. The first is bare Ru(0001), and the second is amorphous HfO₂ with 6.7 OH per nm²", "Selective deposition: Ru(C₆H₆)(chd) [(benzene)(1,3-cyclohexadiene)ruthenium], with no inhibitor, on two surfaces. The first is bare Ru(0001), and the second is each member in turn"], "method": "Plane-wave PAW DFT, on periodic slabs. Learned potentials quenched any glass and proposed the poses and paths, and r²SCAN+rVV10 refined the lowest, so it gives the structures, bond lengths and charges. The other functionals' energies are single points on those structures, with hybrids only where the slab has a gap. A lower pose or path may exist, and only a few sorts of first reaction were searched.", "known_errors": "Such calculations failed our test of whether they predict a measured selectivity. A kinetic rule, which we fixed beforehand, turned their energies into a call of growth on one surface, on the other, or with no selectivity. It was right for 22 of 50 published cases (44%), where always saying “no selectivity” is right for 25. Of the 25 selective cases it got 6 and had 3 backwards, and it called 9 of the other 25 selective. Where all the functionals agreed it was right for 19 of 38. On 24 further cases it got 11, as does that same guess. This tests the slabs, the energies and that rule together, and says nothing of any one energy's accuracy. The simpler comparisons of rates that are given here weren't tested themselves, and neither they nor the methods' agreement should be read as a forecast of whether or where a film grows. Each surface is one small, ideal patch, which is taken to stay as it is. A rate is that of the most reactive site that was found, however scarce, so a face with few such sites can seem as reactive as one with many. Steps, grain boundaries, dirt, later reactions, the precursor's decomposition in the gas and the growth of nuclei are left out, so a ratio of first steps' rates isn't a film's selectivity. This method's transition states missed our check against measurements: r²SCAN+rVV10 put 18 of 19, mostly of small molecules on silicon and metals, lower against the gas than experiments do, and was off by 0.38 eV on average (76% of their mean size, or 3.7 decades in a rate at 250 °C), and rev-vdW-DF2 by 0.30 eV (59%). A second check judged r²SCAN+rVV10's mean errors by pass marks that we fixed beforehand. Its measurements are mostly of small molecules, and its desorptions mostly of weakly bound ones, near 200 K. The 55 free-energy barriers to desorption from metals were 22% off, mostly too high, which passes, but is no better than guessing one value for all (rev-vdW-DF2 was 30% off, mostly too low, and misses). Without Au and Ag r²SCAN+rVV10's error is 32%, which would miss. The 31 on bare oxides and graphite were 18% off, which passes (rev-vdW-DF2 was 29% off, and misses). The 20 prefactors of desorption were 1.5 decades off, mostly too high, which only just passes, but is no better than guessing one value for all. The 16 free-energy barriers to a first reaction on metals were 26% off, mostly too low, which misses (rev-vdW-DF2 was 26% off, mostly too low, and misses). The 14 free-energy barriers to a layer's decomposition on metals were 51% off, mostly too high, which misses, and is no better than guessing one value for all (rev-vdW-DF2 was 50% off, and misses). The worst was four times too high, in a perfect layer that left its fragments no free site, and 3 more layers gave no value. The 10 chances that a precursor reacts at a collision were 4.2 decades off, too high in 8, which misses, and is no better than guessing one value for all (rev-vdW-DF2 was 4.0 decades off, too high in 8, and misses). About half of those references are our estimates from the dose that saturates a face, whereas the calculation is for its best site. The 12 chances that H₂ or CH₄ reacts at a collision with a metal were 1.6 decades off, too high in 12, which passes (rev-vdW-DF2 was 1.0 decades off, too high in 10, and passes). The 43 full layers' densities were 27% off, which misses. On metals the outcome was right for 42 of 43 molecules that react on heating, and 18 of 27 that leave whole, which misses. Another 5 of its slowest cases hadn't ended. No rate was checked for a precursor of Mo, Ru or Hf, on a native oxide, or for any precursor on a layer.", "definitions": "Energies are electronic ones, in eV, with no zero-point term. A binding energy, a top and a reaction energy count from the surface and the molecule apart, and are negative where they lie lower. A reaction's top is its highest saddle, or what stands in for one, and its products may lie higher still. Its barrier is that top above the whole molecule's bound state, as it's given. No barrier was searched between that state and the gas or a path's start, so the desorption barrier is taken as the binding's size. A reaction's values are those of the site where its path was followed, and its product may lie lower at another. A table of the fastest reaction's rates takes each method's own fastest at each temperature. A star marks what is bound to the surface, and ·H a molecule or ligand that has taken up a hydrogen.", "rates": {"about": "Rates are by transition-state theory, from each named method's energies on r²SCAN+rVV10's structures, with a value for each temperature. The spread is the range of the methods' logarithms. rev-vdW-DF2 and optB88-vdW are close kin, so their agreement shows little. Gases are ideal, with their translation, rigid rotation, symmetry number and spin. Calculated vibrations are r²SCAN+rVV10's harmonic ones, of the whole molecule and of the surface's light atoms that it engages. A small imaginary one counts as real, and any under 50 cm⁻¹ is raised to that. Estimated vibrations come from a rule of ours, which turns a gas's rigid motions into soft vibrations and is fitted to calculated ones, so their prefactors are only typical ones. On 919 calculated states, most of them outside that fit, it misses the free energy's thermal part by 12% on average (about 13-fold in a rate at 280 °C), and by far more with bulky ligands, so it's shifted to match a like calculated state where there is one. Where H₂ meets a precursor's fragment, the estimate for a top or an added product is instead the median of the like calculated ones, which misses those by 7% on average. Every site is taken to cover 0.2 nm², to match the calculated one, to ignore its neighbours and to trap each molecule that strikes it while it's empty. Desorption follows from that by detailed balance. “At once” marks a constant over kT/h, about 10¹³ s⁻¹, where this theory fails and no spread is given. A reaction's rate is how fast an unreacted site is converted for good, if that were its only reaction. A product can fall back until its by-product leaves, or until a further step uses it up, which is assumed to take a second. Only the time that a site spends unreacted is counted, so a rate can exceed that step's. An H atom that splits off an arriving molecule on a metal is assumed not to return. The rate includes the wait for a molecule, so it can't exceed the collisions, and methods that all reach that limit may still differ on the barrier. Tunnelling, other conformers and a weakly bound molecule's free gliding are left out, so the spread isn't the whole error. These are single steps on an ideal face, and not rates of growth.", "celsius": [150, 250, 350], "pressures_Pa": {"precursor": 10, "co-reactant": 100}}, "surfaces": {"Ru(0001)": {"is": "bare Ru(0001)", "work_function_eV": {"r²SCAN+rVV10": 5.15}}, "HfO₂": {"is": "amorphous HfO₂ with 6.7 OH per nm²", "note": "This is one patch of 1.2 nm² of one glass, whose sites differ from each other and from other patches'.", "slab's_band_edges_from_the_vacuum_eV": {"r²SCAN+rVV10": {"highest_filled": -5.69, "lowest_empty": -1.4}, "HSE06-D3(BJ)": {"highest_filled": -6.39, "lowest_empty": -1.07}}}}, "precursor_on_the_clean_surfaces": {"Ru(0001)": {"cell": "1.01 nm², 64 atoms before the gas, 3×3 k-points and 510 eV", "doubts": ["Some of these results are doubtful; see the notes after them."], "whole_molecule": {"held_by": "3 bonds between its Ru and the face's Ru and 8 bonds between its C and the face's Ru", "shortest_distances_Å": {"its Ru to the face's Ru": 2.24, "its C to the face's Ru": 2.18}, "its_most_stretched_bond": "Ru–C, by 113%", "bader_charge_of_the_bound_molecule_e": -0.78, "binding_energy_eV": {"r²SCAN+rVV10": -4.02, "rev-vdW-DF2": -3.43, "optB88-vdW": -3.23, "spread": "0.79 eV (20%)"}, "vibrations": "calculated", "desorption": {"log10_prefactor_per_second_at_250_C": 19.8, "log10_rate_constant_per_second": {"r²SCAN+rVV10": [-29.0, -19.7, -13.3], "rev-vdW-DF2": [-21.9, -13.9, -8.5], "optB88-vdW": [-19.6, -12.0, -6.9], "spread": [9.4, 7.7, 6.4]}}}, "fastest_reaction_by_r²SCAN+rVV10_at_250_C": {"equation": "Ru(C₆H₆)(chd) → C₁₂H₁₃Ru* + H*, by C–H scission", "doubts": ["Its top is the highest structure on the lowest way through all that DFT's search calculated, and may be no true saddle.", "Some of these results are doubtful; see the notes after them."], "sort": "scission of one of its C–H bonds", "lengths_at_its_top_Å": {"C–H, parting": 1.62}, "bader_charge_of_the_gas's_atoms_at_its_end_e": -1.18, "barrier_eV": {"r²SCAN+rVV10": 0.5, "rev-vdW-DF2": 0.48, "optB88-vdW": 0.54, "spread": "0.06 eV (12%)"}, "reaction_energy_eV": {"r²SCAN+rVV10": -4.11, "rev-vdW-DF2": -3.49, "optB88-vdW": -3.22, "spread": "0.89 eV (22%)"}, "vibrations": "calculated", "log10_prefactor_per_second_at_250_C": 13.5, "notes_on_the_results": {"doubts": ["An approximate top stands in for its transition state, so its rate is rough. By r²SCAN+rVV10 at 250 °C its H could return within a second, so its rate holds only if that H is carried off.", "On its path the molecule comes near its periodic image, so the values include that contact."]}}, "log10_rate_of_the_fastest_reaction_per_site_per_second": {"r²SCAN+rVV10": [4.2, 4.2, 4.1], "rev-vdW-DF2": [4.2, 4.2, 4.1], "optB88-vdW": [4.2, 4.2, 4.1], "spread": [0.0, 0.0, 0.0]}, "other_reactions": [{"equation": "Ru(C₆H₆)(chd) → Ru(chd)* + C₆H₆*", "doubts": ["Some of these results are doubtful; see the notes after them."], "r²SCAN+rVV10": {"reaction_energy_eV": -4.12}, "notes_on_the_results": {"doubts": ["At 250 °C its product mostly falls back.", "One of its bonds parts where no saddle was located, so its saddle is that of another stage.", "On its path the molecule comes near its periodic image, so the values include that contact."]}}], "notes_on_the_results": {"doubts": ["The bound molecule comes within 2.1 Å of its periodic image, so its energy includes that contact.", "The bound molecule has a bond far longer than in the gas (Ru–C, by 113%), so it's only loosely called whole. Its binding, and the barriers that count from it, are those of a molecule that has already opened or partly come apart."]}}, "HfO₂": {"cell": "1.19 nm², 105 atoms before the gas, 1×1 k-points and 540 eV", "whole_molecule": {"held_by": "no bond or hydrogen bond, going by distances", "shortest_distances_Å": {"its H to the face's Hf": 2.84}, "bader_charge_of_the_bound_molecule_e": 0.0, "binding_energy_eV": {"r²SCAN+rVV10": -1.24, "rev-vdW-DF2": -1.01, "optB88-vdW": -1.34, "HSE06-D3(BJ)": -1.52, "ωB97M-V": -1.39, "spread": "0.51 eV (41%)"}, "vibrations": "calculated", "desorption": {"log10_prefactor_per_second_at_250_C": 17.7, "log10_rate_constant_per_second": {"r²SCAN+rVV10": [4.3, 6.9, 8.6], "rev-vdW-DF2": [6.9, 9.0, 10.4], "optB88-vdW": [3.0, 5.9, 7.7], "HSE06-D3(BJ)": [0.9, 4.1, 6.3], "ωB97M-V": [2.4, 5.3, 7.3], "spread": [6.0, 4.9, 4.1]}}}, "fastest_reaction_by_r²SCAN+rVV10_at_250_C": {"equation": "O–H* + Ru(C₆H₆)(chd) → O–Ru(C₆H₆)(chd·H)*", "doubts": ["Some of these results are doubtful; see the notes after them."], "sort": "addition of the face's O–H to its chd ligand and its Ru", "lengths_at_its_top_Å": {"O–H, parting": 1.96, "H–C, forming": 1.12, "Ru–O, forming": 3.02}, "bader_charge_of_the_gas's_atoms_at_its_end_e": 0.66, "barrier_eV": {"r²SCAN+rVV10": 1.14, "rev-vdW-DF2": 1.16, "optB88-vdW": 1.14, "HSE06-D3(BJ)": 1.4, "ωB97M-V": 1.22, "spread": "0.26 eV (23%)"}, "reaction_energy_eV": {"r²SCAN+rVV10": -0.74, "rev-vdW-DF2": -0.49, "optB88-vdW": -0.85, "HSE06-D3(BJ)": -0.7, "ωB97M-V": -0.76, "spread": "0.36 eV (49%)"}, "vibrations": "calculated", "log10_prefactor_per_second_at_250_C": 11.5, "notes_on_the_results": {"doubts": ["By r²SCAN+rVV10 at 250 °C its product mostly falls back, so its rate rests on the assumed further step, and would be higher if that is quicker."]}}, "log10_rate_of_the_fastest_reaction_per_site_per_second": {"r²SCAN+rVV10": [-7.9, -9.1, -10.0], "rev-vdW-DF2": [-10.7, -11.6, -12.1], "optB88-vdW": [-7.5, -8.0, -9.1], "HSE06-D3(BJ)": [-11.5, -9.8, -10.4], "ωB97M-V": [-9.3, -9.0, -9.9], "spread": [4.0, 3.6, 3.0]}, "other_reactions": [{"equation": "O–H* + Ru(C₆H₆)(chd) → O–Ru(chd)(C₆H₆·H)*", "doubts": ["Its top is the highest structure on the lowest way through all that DFT's search calculated, and may be no true saddle.", "Some of these results are doubtful; see the notes after them."], "r²SCAN+rVV10": {"reaction_energy_eV": -0.39}, "notes_on_the_results": {"doubts": ["At 250 °C its product mostly falls back.", "A stretch of that way, between two like minima, has no located saddle, and a higher one may lie there."]}}, {"equation": "Ru(C₆H₆)(chd) → Ru(C₆H₆)* + chd", "doubts": ["Some of these results are doubtful; see the notes after them."], "r²SCAN+rVV10": {"reaction_energy_with_the_by_product_in_the_gas_eV": 1.81}, "notes_on_the_results": {"doubts": ["Another proposed path, which might be lower, came to nothing in DFT.", "A stretch of its way has no located saddle, and a higher one may lie there.", "One of its bonds parts where no saddle was located, so its saddle is that of another stage.", "Its saddle is very loose, or another motion's.", "On its path the molecule comes near its periodic image, so the values include that contact."]}}]}}, "co_reactant_on_the_clean_surface": {"Ru(0001)": {"cell": "1.01 nm², 64 atoms before the gas, 3×3 k-points and 510 eV", "doubts": ["Some of these results are doubtful; see the notes after them."], "whole_molecule": {"held_by": "2 bonds between its H and the face's Ru", "shortest_distances_Å": {"its H to the face's Ru": 1.7}, "its_most_stretched_bond": "H–H, by 28%", "bader_charge_of_the_bound_molecule_e": -0.07, "binding_energy_eV": {"r²SCAN+rVV10": -0.68, "rev-vdW-DF2": -0.51, "optB88-vdW": -0.43, "spread": "0.25 eV (37%)"}, "vibrations": "calculated", "desorption": {"log10_prefactor_per_second_at_250_C": 14.7, "log10_rate_constant_per_second": {"r²SCAN+rVV10": [7.1, 8.5, 9.5], "rev-vdW-DF2": [9.1, 10.2, 10.9], "optB88-vdW": [10.1, 11.0, 11.6], "spread": [3.0, 2.5, 2.1]}}}, "fastest_reaction_by_r²SCAN+rVV10_at_250_C": {"equation": "H₂ → H* + H*", "doubts": ["Some of these results are doubtful; see the notes after them."], "sort": "scission of its H–H bond", "lengths_at_its_top_Å": {"H–H, parting": 1.17}, "bader_charge_of_the_gas's_atoms_at_its_end_e": -0.56, "barrier_eV": {"r²SCAN+rVV10": 0.02, "rev-vdW-DF2": 0.03, "optB88-vdW": 0.04, "spread": "0.02 eV"}, "top_eV": {"r²SCAN+rVV10": -0.66, "rev-vdW-DF2": -0.48, "optB88-vdW": -0.38, "spread": "0.28 eV (42%)"}, "reaction_energy_eV": {"r²SCAN+rVV10": -1.38, "rev-vdW-DF2": -1.17, "optB88-vdW": -1.04, "spread": "0.34 eV (25%)"}, "vibrations": "calculated", "notes_on_the_results": {"doubts": ["By r²SCAN+rVV10 at 250 °C its H could return within a second, so its rate holds only if that H is carried off."]}}, "log10_rate_of_the_fastest_reaction_per_site_per_second": {"r²SCAN+rVV10": [6.3, 6.2, 6.2], "rev-vdW-DF2": [6.3, 6.2, 6.2], "optB88-vdW": [6.3, 6.2, 6.2], "spread": [0.0, 0.0, 0.0]}, "notes_on_the_results": {"doubts": ["The bound molecule has a bond far longer than in the gas (H–H, by 28%), so it's only loosely called whole."]}}}, "co_reactant_on_what_the_precursor_leaves_at_250_C": {"HfO₂": {"the_fragment": "It's the product of O–H* + Ru(C₆H₆)(chd) → O–Ru(C₆H₆)(chd·H)*. The fragment is taken as given. By r²SCAN+rVV10 at 250 °C and 10 Pa it forms at 10^-2.3 s⁻¹ for each site, and falls back at 10^6.8 s⁻¹. ·H₂ marks a ligand that has taken up two hydrogens. An atom that is called the face's may be the fragment's.", "cell": "1.19 nm², 132 atoms before the gas, 1×1 k-points and 540 eV", "whole_molecule": {"held_by": "no bond or hydrogen bond, going by distances", "shortest_distances_Å": {"its H to the face's H": 2.34}, "bader_charge_of_the_bound_molecule_e": 0.0, "binding_energy_eV": {"r²SCAN+rVV10": -0.13, "rev-vdW-DF2": -0.13, "optB88-vdW": -0.16, "HSE06-D3(BJ)": -0.16, "ωB97M-V": -0.14, "spread": "0.03 eV (23%)"}, "vibrations": "calculated", "desorption": {"log10_prefactor_per_second_at_250_C": 12.8, "log10_rate_constant_per_second": {"r²SCAN+rVV10": [12.3, 12.4, 12.4], "rev-vdW-DF2": [12.3, 12.4, 12.5], "optB88-vdW": [12.0, 12.1, 12.2], "HSE06-D3(BJ)": [12.0, 12.2, 12.3], "ωB97M-V": [12.2, 12.4, 12.4], "spread": [0.3, 0.3, 0.3]}}}, "fastest_reaction_by_r²SCAN+rVV10_at_250_C": {"equation": "Ru(C₆H₆)(chd·H)* + H₂ → RuH(C₆H₆)* + chd·H₂", "sort": "transfer of its hydrogen to the fragment's chd·H", "lengths_at_its_top_Å": {"H–H, parting": 0.76, "H–C, forming": 4.05, "Ru–H, forming": 2.49}, "barrier_eV": {"r²SCAN+rVV10": 0.83, "rev-vdW-DF2": 0.82, "optB88-vdW": 0.81, "HSE06-D3(BJ)": 0.65, "ωB97M-V": 0.7, "spread": "0.18 eV (22%)"}, "top_eV": {"r²SCAN+rVV10": 0.7, "rev-vdW-DF2": 0.69, "optB88-vdW": 0.65, "HSE06-D3(BJ)": 0.5, "ωB97M-V": 0.56, "spread": "0.20 eV (29%)"}, "desorption_barrier_of_the_by_product_eV": {"r²SCAN+rVV10": 0.63, "rev-vdW-DF2": 0.57, "optB88-vdW": 0.76, "HSE06-D3(BJ)": 0.78, "ωB97M-V": 0.7, "spread": "0.21 eV (33%)"}, "vibrations": "calculated", "log10_prefactor_per_second_at_250_C": 11.1, "notes_on_the_results": {"doubts": ["A path with a saddle 0.66 eV lower was passed over, for its poorer product or its other stages."]}}, "log10_rate_of_the_fastest_reaction_per_site_per_second": {"r²SCAN+rVV10": [-4.8, -3.0, -1.8], "rev-vdW-DF2": [-4.6, -2.9, -1.8], "optB88-vdW": [-4.2, -2.6, -1.5], "HSE06-D3(BJ)": [-2.4, -1.1, -0.2], "ωB97M-V": [-3.1, -1.7, -0.7], "spread": [2.4, 1.9, 1.6]}, "other_reactions": [{"equation": "Ru(C₆H₆)(chd·H)* + H₂ → Ru(chd·H)(H₂)* + C₆H₆, with the co-reactant's H–H bond parted", "doubts": ["Its top is the highest structure on the lowest way through all that DFT's search calculated, and may be no true saddle.", "Some of these results are doubtful; see the notes after them."], "r²SCAN+rVV10": {"top_eV": 0.95}, "notes_on_the_results": {"doubts": ["Its top has no imaginary vibration among the atoms that were moved, so it's very flat, or needs more of the face to move."]}}, {"equation": "Ru(C₆H₆)(chd·H)* + H₂ → RuH(C₆H₆)(chd·H)* + H*, with that H on an atom that held the fragment, and then RuC₁₂H₁₆ leaves to the gas", "doubts": ["Its top is the highest structure on the lowest way through all that DFT's search calculated, and may be no true saddle.", "Some of these results are doubtful; see the notes after them."], "r²SCAN+rVV10": {"top_eV": 0.7}, "notes_on_the_results": {"doubts": ["Its by-product was taken away and the rest relaxed. A short scan of any bond that held it met nothing harder than the reaction itself, but no saddle was searched for, so the rate is an upper limit."]}}]}}, "comparison": {"about": "These are calculated steps on ideal slabs, and no forecast of whether or where a film grows, even where the methods agree. A rule that we built on such steps called 22 of 50 published cases of selective deposition rightly (44%), where always saying “no selectivity” gets 25. What follows comes from the same states as the rates above. The precursor's uptake is how often an empty site gains it for at least a second. Where the bound molecule stays that long, every collision is assumed to count, less any that a calculated saddle before that state turns back. Otherwise it's the collisions times the chance of its likeliest reaction that leaves its central atom there. It has a range where a product can fall back or carry that atom off, or where the whole molecule, if it ignored its neighbours, would fill most sites but leaves within a second, as the further step that uses that state up takes a second or no time. Where r²SCAN+rVV10 has a by-product leave within that second, its calculated exit is the further step, and gives no range.", "log10_of_the_precursor's_uptake_on_Ru(0001)_over_that_on_HfO₂": {"r²SCAN+rVV10": ["6.5 to 11.8", "6.5 to 13.2", "6.4 to 14.1"], "rev-vdW-DF2": ["9.5 to 14.9", "8.9 to 15.7", "8.4 to 16.2"], "optB88-vdW": ["0.0 to 10.5", "5.5 to 12.2", "5.6 to 13.3"], "spread": [9.5, 3.5, 2.9]}, "at_250_C": "By r²SCAN+rVV10, on Ru(0001) the precursor binds by 4.0 eV and stays, and is assumed to be taken up at every collision, which is an upper limit, as any barrier on its way in is left out. On Ru(0001) its bound state already has a bond far longer than in the gas, and so is partly reacted. On HfO₂ the precursor is taken up by reacting (O–H* + Ru(C₆H₆)(chd) → O–Ru(C₆H₆)(chd·H)*), at about 10^-9 s⁻¹, or at about 10^-2 s⁻¹ if that product, which can fall back, is used up at once. On HfO₂ that reaction may have an easier way than the one that is given, so the rate may be too low. Its calculated uptake is at least tenfold faster on Ru(0001) by all 3 methods."}}